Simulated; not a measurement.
{"formula": "Fe13Pt3", "space_group": "Amm2", "property": "magnetic moments under pressure", "method": {"name": "r²SCAN, from cells of slightly less and more volume with the shape and atoms relaxed, at 0 K", "program": "dft", "known_error": "In our tests of r²SCAN on three strongly magnetic metals, the net moment's fall with pressure was within 12% of the measured one in two of them, but three times too small in YFe₂, and in 29 crystals whose d ln m/d ln V was 1 or more, another meta-GGA found no magnetic order in half, and typically differed by a factor of two in the rest."}, "notes": ["The values leave out spin–orbit coupling.", "The remaining notes are on the crystal's structure and ground state.", "r²SCAN puts the magnetic metals Cr, Fe and Co too low in energy beside many of their compounds, so one that has been made can seem unstable, most of all where that element is among its competing phases.", "r²SCAN can give a metal moments that are too large, or that the real one lacks, and can choose the wrong order."], "structure": {"cell": {"a": 5.805, "b": 8.323, "c": 8.376}, "sites": [["Fe", "2a", 0, 0, -0.0015], ["Fe", "2a", 0, 0, 0.4836], ["Fe", "2b", 0.5, 0, 0], ["Fe", "4c", 0.2446, 0, 0.2344], ["Fe", "4d", 0, 0.2391, 0.2406], ["Fe", "4e", 0.5, 0.2449, 0.2391], ["Fe", "8f", 0.2458, 0.2471, 0.9918], ["Pt", "2b", 0.5, 0, 0.4745], ["Pt", "4c", 0.2446, 0, 0.7477]], "relaxed_in": "r²SCAN", "starting_structure": "a calculated one from the Alexandria database"}, "values": {"log_moment_slope_with_log_volume": 0.47, "hydrostatic_bulk_modulus_GPa": 191}, "ground_state": {"method": "r²SCAN", "program": "dft", "energy_above_hull_meV_per_atom": 33, "magnetic_order": "ferromagnetic"}, "notes_on_the_results": {"notes": ["With 2% less and more volume (steps of 0.02 in ln V), and the shape and atoms relaxed, in the same magnetic order, the pressure changes by +3.99 and −3.64 GPa, which is a bulk modulus of 191 GPa. Each 1% of volume changes a by 0.33%, b by 0.34% and c by 0.33%.", "The integral of the spin density's size, which is 2.63 μB per atom, changes by −0.95% when squeezed and by +0.91% when stretched, so d ln m/d ln V is 0.47. The net moment changes by −0.297 and +0.277 μB per formula unit."]}, "run_times": {"this_property": ["r²SCAN relaxation in a fixed cell, 8 runs (16 atoms, 432 k-points, spin-polarised): from 49 s (3 steps) to 96 s (4 steps) on 16 vCPUs (AMD EPYC), summing to 10 min."]}}